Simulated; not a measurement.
{"material": "amorphous Si₀.₉Ta₀.₁O₁.₄₉N₀.₃₇ on GaN", "family": "amorphous insulators on GaN and silicon carbide", "design": {"channel": "GaN", "host": "Si", "guest": "Ta", "share": 0.1, "nitrogen": 0.2}, "what": "one periodic stack of amorphous Si₀.₉Ta₀.₁O₁.₄₉N₀.₃₇ and GaN(0001), with two interfaces", "formula": "Ga120Ta4H18N138O70Si39", "method": "Quenched from the melt with the learned potential PET-MAD, and partly relaxed in r²SCAN with the channel's inner planes held. The barriers use this stack's line-up, HSE06 edges for the channel, and dielectric-dependent PBE0 edges for the vibrating glass. The channel is two mirrored halves, whose backs are capped with hydrogen and face each other across a gap.", "check_against_measurements": {"summary": "Barriers for holes were compared with 18 photoemission values from three groups, mostly of simple oxides on GaN. A change of insulator within one group's values was 0.63 eV off, against 1.03 eV for predicting no change, but among the metal oxides alone it was hardly better than predicting no change. Barriers for electrons failed the same check (1.6 eV off, no better than no change), and oxynitrides, the interface's own dipole and the other properties are unchecked.", "properties": {"barrier for holes": {"bar": "missed, with an error in a change of 0.63 eV, where 0.5 was allowed and predicting no change gives 1.03", "least_change_taken_as_resolved": "0.65 eV"}}, "failed": {"barrier for electrons": "an error in a change of 1.63 eV, against a bar of 0.50 and 1.60 for predicting no change"}}, "known_limit": "Against 12 measured cases on GaN and SiC, ten of this method's conduction edges were within about 0.8 eV, as often high as low. MgO's was about 3 eV too low, and that of an oxide of Al and Ti 1.5 eV too high. So a change in the barrier for electrons between insulators was no better than predicting none.", "caveats": ["By our own rule, a cell is partly crystallised if its cations' strongest Bragg peak is over half a perfect crystal's. Glassy ones have 0.15 to 0.4 of it, and some lie between.", "The hybrid's gaps of these glasses can miss those of real films by about 2 eV either way. Silica's is 9.9 eV against a measured 8.9 (Afanas'ev and Stesmans, 2000), and MgO's barriers on GaN are 2.3 eV for holes and 0.1 for electrons, against a measured 1.2 and 2.8 (Supardan and colleagues, 2019)."], "against_photoemission": "This very pair wasn't compared. In the check's SiO₂ on GaN, the barrier for holes is within 0.1 eV of the median of 2 series of measurements (whose values span 1.2 eV). Nitrogen moves the valence edge, and this design may miss by another amount.", "quench_ps": 13.8, "partly_crystallised": false, "strongest_bragg_peak_of_the_cations": 0.202, "barriers_ev": {"electrons": 3.126, "holes": 0.76}, "r2scan_gap_at_one_k_point_ev": 1.341, "largest_force_left_ev_angstrom": 0.107, "structure_from_learned_potential": {"lattice_angstrom": [[9.567, 5.524, 0.0], [-9.567, 5.524, 0.0], [0.0, 0.0, 46.926]], "sites_fractional": [["Ga", 0.9913, 0.4865, 0.5961], ["Ga", 0.1684, 0.8279, 0.5956], ["Ga", 0.0039, 0.9991, 0.5977], ["Ga", 0.1719, 0.342, 0.5973], ["Ga", 0.3327, 0.6636, 0.5968], ["Ga", 0.3296, 0.1724, 0.6013], ["Ga", 0.5073, 0.504, 0.5996], ["Ga", 0.6674, 0.8352, 0.5957], ["Ga", 0.5001, 0.9984, 0.6007], ["Ga", 0.6628, 0.3293, 0.5973], ["Ga", 0.8333, 0.6688, 0.5979], ["Ga", 0.838, 0.1635, 0.5993], ["N", 0.1602, 0.6573, 0.5836], ["N", 0.3331, 0.0031, 0.5867], ["N", 0.1672, 0.1708, 0.585], ["N", 0.3448, 0.5044, 0.5836], ["N", 0.5015, 0.8372, 0.5838], ["N", 0.4997, 0.3324, 0.5851], ["N", 0.6692, 0.668, 0.5838], ["N", 0.837, 0.9973, 0.5839], ["N", 0.6693, 0.1665, 0.5861], ["N", 0.8271, 0.4982, 0.5853], ["N", 0.0022, 0.8297, 0.5834], ["N", 0.9987, 0.3252, 0.5823], ["Ga", 0.1658, 0.6651, 0.5421], ["Ga", 0.3342, 0.0017, 0.5436], ["Ga", 0.1671, 0.1675, 0.5431], ["Ga", 0.3353, 0.5007, 0.5425], ["Ga", 0.5004, 0.8345, 0.5426], ["Ga", 0.4995, 0.3333, 0.5431], ["Ga", 0.6665, 0.6662, 0.5425], ["Ga", 0.8343, 0.0, 0.5425], ["Ga", 0.6675, 0.1663, 0.5434], ["Ga", 0.8324, 0.5001, 0.5427], ["Ga", 0.9998, 0.8328, 0.5422], ["Ga", 0.9997, 0.3313, 0.5419], ["N", 0.0, 0.5, 0.5289], ["N", 0.1667, 0.8333, 0.5289], ["N", 0.0, 0.0, 0.5289], ["N", 0.1667, 0.3333, 0.5289], ["N", 0.3333, 0.6667, 0.5289], ["N", 0.3333, 0.1667, 0.5289], ["N", 0.5, 0.5, 0.5289], ["N", 0.6667, 0.8333, 0.5289], ["N", 0.5, 0.0, 0.5289], ["N", 0.6667, 0.3333, 0.5289], ["N", 0.8333, 0.6667, 0.5289], ["N", 0.8333, 0.1667, 0.5289], ["Ga", 0.0, 0.5, 0.4872], ["Ga", 0.1667, 0.8333, 0.4872], ["Ga", 0.0, 0.0, 0.4872], ["Ga", 0.1667, 0.3333, 0.4872], ["Ga", 0.3333, 0.6667, 0.4872], ["Ga", 0.3333, 0.1667, 0.4872], ["Ga", 0.5, 0.5, 0.4872], ["Ga", 0.6667, 0.8333, 0.4872], ["Ga", 0.5, 0.0, 0.4872], ["Ga", 0.6667, 0.3333, 0.4872], ["Ga", 0.8333, 0.6667, 0.4872], ["Ga", 0.8333, 0.1667, 0.4872], ["N", 0.1667, 0.6667, 0.4736], ["N", 0.3333, 1.0, 0.4736], ["N", 0.1667, 0.1667, 0.4736], ["N", 0.3333, 0.5, 0.4736], ["N", 0.5, 0.8333, 0.4736], ["N", 0.5, 0.3333, 0.4736], ["N", 0.6667, 0.6667, 0.4736], ["N", 0.8333, 1.0, 0.4736], ["N", 0.6667, 0.1667, 0.4736], ["N", 0.8333, 0.5, 0.4736], ["N", 0.0, 0.8333, 0.4736], ["N", 1.0, 0.3333, 0.4736], ["Ga", 0.1667, 0.6667, 0.4319], ["Ga", 0.3333, 1.0, 0.4319], ["Ga", 0.1667, 0.1667, 0.4319], ["Ga", 0.3333, 0.5, 0.4319], ["Ga", 0.5, 0.8333, 0.4319], ["Ga", 0.5, 0.3333, 0.4319], ["Ga", 0.6667, 0.6667, 0.4319], ["Ga", 0.8333, 1.0, 0.4319], ["Ga", 0.6667, 0.1667, 0.4319], ["Ga", 0.8333, 0.5, 0.4319], ["Ga", 0.0, 0.8333, 0.4319], ["Ga", 1.0, 0.3333, 0.4319], ["N", 0.0, 0.5, 0.4182], ["N", 0.1667, 0.8333, 0.4182], ["N", 0.0, 0.0, 0.4182], ["N", 0.1667, 0.3333, 0.4182], ["N", 0.3333, 0.6667, 0.4182], ["N", 0.3333, 0.1667, 0.4182], ["N", 0.5, 0.5, 0.4182], ["N", 0.6667, 0.8333, 0.4182], ["N", 0.5, 0.0, 0.4182], ["N", 0.6667, 0.3333, 0.4182], ["N", 0.8333, 0.6667, 0.4182], ["N", 0.8333, 0.1667, 0.4182], ["Ga", 0.0, 0.5, 0.3765], ["Ga", 0.1667, 0.8333, 0.3765], ["Ga", 0.0, 0.0, 0.3765], ["Ga", 0.1667, 0.3333, 0.3765], ["Ga", 0.3333, 0.6667, 0.3765], ["Ga", 0.3333, 0.1667, 0.3765], ["Ga", 0.5, 0.5, 0.3765], ["Ga", 0.6667, 0.8333, 0.3765], ["Ga", 0.5, 0.0, 0.3765], ["Ga", 0.6667, 0.3333, 0.3765], ["Ga", 0.8333, 0.6667, 0.3765], ["Ga", 0.8333, 0.1667, 0.3765], ["N", 0.1667, 0.6667, 0.3629], ["N", 0.3333, 1.0, 0.3629], ["N", 0.1667, 0.1667, 0.3629], ["N", 0.3333, 0.5, 0.3629], ["N", 0.5, 0.8333, 0.3629], ["N", 0.5, 0.3333, 0.3629], ["N", 0.6667, 0.6667, 0.3629], ["N", 0.8333, 1.0, 0.3629], ["N", 0.6667, 0.1667, 0.3629], ["N", 0.8333, 0.5, 0.3629], ["N", 0.0, 0.8333, 0.3629], ["N", 1.0, 0.3333, 0.3629], ["H", 0.3333, 1.0, 0.3412], ["H", 0.1667, 0.1667, 0.3412], ["H", 0.3333, 0.5, 0.3412], ["H", 0.5, 0.8333, 0.3412], ["H", 0.6667, 0.6667, 0.3412], ["H", 0.6667, 0.1667, 0.3412], ["H", 0.8333, 0.5, 0.3412], ["H", 0.0, 0.8333, 0.3412], ["H", 1.0, 0.3333, 0.3412], ["Ga", 0.0035, 0.5046, 0.0058], ["Ga", 0.1612, 0.8565, 0.9997], ["Ga", 0.0141, 1.0, 0.0002], ["Ga", 0.1797, 0.3298, 0.9979], ["Ga", 0.3394, 0.6773, 0.0041], ["Ga", 0.3337, 0.1778, 0.9941], ["Ga", 0.4792, 0.4853, 0.9999], ["Ga", 0.6707, 0.8368, 0.0029], ["Ga", 0.5033, 0.0117, 0.0018], ["Ga", 0.6636, 0.3348, 0.9946], ["Ga", 0.8282, 0.6699, 0.0021], ["Ga", 0.8548, 0.1636, 0.9981], ["N", 0.1687, 0.6809, 0.0107], ["N", 0.3369, 0.0071, 0.0135], ["N", 0.1713, 0.1685, 0.0152], ["N", 0.3288, 0.5082, 0.0153], ["N", 0.5038, 0.8445, 0.015], ["N", 0.5069, 0.3363, 0.0135], ["N", 0.653, 0.6598, 0.0132], ["N", 0.8434, 0.9982, 0.0143], ["N", 0.682, 0.1736, 0.0089], ["N", 0.8319, 0.4995, 0.0123], ["N", 0.9908, 0.8262, 0.017], ["N", 0.0094, 0.3398, 0.0131], ["Ga", 0.1677, 0.6705, 0.0556], ["Ga", 0.3334, 0.002, 0.0549], ["Ga", 0.1683, 0.167, 0.0553], ["Ga", 0.3327, 0.4995, 0.056], ["Ga", 0.5011, 0.8355, 0.0564], ["Ga", 0.5003, 0.3325, 0.0543], ["Ga", 0.6636, 0.6645, 0.0552], ["Ga", 0.8362, 0.0003, 0.0555], ["Ga", 0.6701, 0.1693, 0.0539], ["Ga", 0.8307, 0.4993, 0.0552], ["Ga", 0.999, 0.8331, 0.0568], ["Ga", 0.002, 0.3325, 0.0552], ["N", 0.0, 0.5, 0.069], ["N", 0.1667, 0.8333, 0.069], ["N", 0.0, 0.0, 0.069], ["N", 0.1667, 0.3333, 0.069], ["N", 0.3333, 0.6667, 0.069], ["N", 0.3333, 0.1667, 0.069], ["N", 0.5, 0.5, 0.069], ["N", 0.6667, 0.8333, 0.069], ["N", 0.5, 0.0, 0.069], ["N", 0.6667, 0.3333, 0.069], ["N", 0.8333, 0.6667, 0.069], ["N", 0.8333, 0.1667, 0.069], ["Ga", 0.0, 0.5, 0.1107], ["Ga", 0.1667, 0.8333, 0.1107], ["Ga", 0.0, 0.0, 0.1107], ["Ga", 0.1667, 0.3333, 0.1107], ["Ga", 0.3333, 0.6667, 0.1107], ["Ga", 0.3333, 0.1667, 0.1107], ["Ga", 0.5, 0.5, 0.1107], ["Ga", 0.6667, 0.8333, 0.1107], ["Ga", 0.5, 0.0, 0.1107], ["Ga", 0.6667, 0.3333, 0.1107], ["Ga", 0.8333, 0.6667, 0.1107], ["Ga", 0.8333, 0.1667, 0.1107], ["N", 0.1667, 0.6667, 0.1243], ["N", 0.3333, 1.0, 0.1243], ["N", 0.1667, 0.1667, 0.1243], ["N", 0.3333, 0.5, 0.1243], ["N", 0.5, 0.8333, 0.1243], ["N", 0.5, 0.3333, 0.1243], ["N", 0.6667, 0.6667, 0.1243], ["N", 0.8333, 1.0, 0.1243], ["N", 0.6667, 0.1667, 0.1243], ["N", 0.8333, 0.5, 0.1243], ["N", 0.0, 0.8333, 0.1243], ["N", 1.0, 0.3333, 0.1243], ["Ga", 0.1667, 0.6667, 0.166], ["Ga", 0.3333, 1.0, 0.166], ["Ga", 0.1667, 0.1667, 0.166], ["Ga", 0.3333, 0.5, 0.166], ["Ga", 0.5, 0.8333, 0.166], ["Ga", 0.5, 0.3333, 0.166], ["Ga", 0.6667, 0.6667, 0.166], ["Ga", 0.8333, 1.0, 0.166], ["Ga", 0.6667, 0.1667, 0.166], ["Ga", 0.8333, 0.5, 0.166], ["Ga", 0.0, 0.8333, 0.166], ["Ga", 1.0, 0.3333, 0.166], ["N", 0.0, 0.5, 0.1797], ["N", 0.1667, 0.8333, 0.1797], ["N", 0.0, 0.0, 0.1797], ["N", 0.1667, 0.3333, 0.1797], ["N", 0.3333, 0.6667, 0.1797], ["N", 0.3333, 0.1667, 0.1797], ["N", 0.5, 0.5, 0.1797], ["N", 0.6667, 0.8333, 0.1797], ["N", 0.5, 0.0, 0.1797], ["N", 0.6667, 0.3333, 0.1797], ["N", 0.8333, 0.6667, 0.1797], ["N", 0.8333, 0.1667, 0.1797], ["Ga", 0.0, 0.5, 0.2214], ["Ga", 0.1667, 0.8333, 0.2214], ["Ga", 0.0, 0.0, 0.2214], ["Ga", 0.1667, 0.3333, 0.2214], ["Ga", 0.3333, 0.6667, 0.2214], ["Ga", 0.3333, 0.1667, 0.2214], ["Ga", 0.5, 0.5, 0.2214], ["Ga", 0.6667, 0.8333, 0.2214], ["Ga", 0.5, 0.0, 0.2214], ["Ga", 0.6667, 0.3333, 0.2214], ["Ga", 0.8333, 0.6667, 0.2214], ["Ga", 0.8333, 0.1667, 0.2214], ["N", 0.1667, 0.6667, 0.235], ["N", 0.3333, 1.0, 0.235], ["N", 0.1667, 0.1667, 0.235], ["N", 0.3333, 0.5, 0.235], ["N", 0.5, 0.8333, 0.235], ["N", 0.5, 0.3333, 0.235], ["N", 0.6667, 0.6667, 0.235], ["N", 0.8333, 1.0, 0.235], ["N", 0.6667, 0.1667, 0.235], ["N", 0.8333, 0.5, 0.235], ["N", 0.0, 0.8333, 0.235], ["N", 1.0, 0.3333, 0.235], ["H", 0.3333, 1.0, 0.2568], ["H", 0.1667, 0.1667, 0.2568], ["H", 0.3333, 0.5, 0.2568], ["H", 0.5, 0.8333, 0.2568], ["H", 0.6667, 0.6667, 0.2568], ["H", 0.6667, 0.1667, 0.2568], ["H", 0.8333, 0.5, 0.2568], ["H", 0.0, 0.8333, 0.2568], ["H", 1.0, 0.3333, 0.2568], ["N", 0.0375, 0.873, 0.8629], ["O", 0.6043, 0.1682, 0.841], ["O", 0.8169, 0.6982, 0.9635], ["Si", 0.0108, 0.486, 0.7478], ["Si", 0.0243, 0.3376, 0.9471], ["Si", 0.7661, 0.3262, 0.7829], ["Si", 0.7225, 0.1878, 0.8628], ["O", 0.0635, 0.7841, 0.9253], ["O", 0.5883, 0.6215, 0.7919], ["O", 0.3245, 0.795, 0.6835], ["Si", 0.5348, 0.88, 0.7508], ["Si", 0.977, 0.9696, 0.8805], ["O", 0.6936, 0.9246, 0.7406], ["Si", 0.2192, 0.9397, 0.8595], ["N", 0.781, 0.8157, 0.695], ["O", 0.8264, 0.1018, 0.6362], ["O", 0.5821, 0.771, 0.8347], ["Si", 0.5668, 0.1455, 0.6628], ["Si", 0.4384, 0.4728, 0.786], ["N", 0.5376, 0.359, 0.8629], ["N", 0.0788, 0.4409, 0.7768], ["O", 0.0173, 0.5541, 0.905], ["N", 0.5946, 0.2631, 0.7873], ["N", 0.9854, 0.1865, 0.9656], ["N", 0.4023, 0.3144, 0.8013], ["Si", 0.4068, 0.05, 0.7232], ["O", 0.7144, 0.4253, 0.9551], ["O", 0.5235, 0.1837, 0.9109], ["O", 0.1478, 0.4926, 0.9581], ["N", 0.4676, 0.4265, 0.7523], ["O", 0.3335, 0.2401, 0.6381], ["O", 0.7582, 0.3041, 0.8889], ["Si", 0.1224, 0.8145, 0.7417], ["N", 0.5513, 0.5138, 0.6404], ["Si", 0.1933, 0.5486, 0.8017], ["Si", 0.8479, 0.1726, 0.6668], ["N", 0.0362, 0.0141, 0.9164], ["O", 0.2633, 0.7099, 0.9214], ["O", 0.2649, 0.9303, 0.8266], ["Ta", 0.6381, 0.6877, 0.6621], ["N", 0.4032, 0.189, 0.7381], ["O", 0.4711, 0.3646, 0.6899], ["Si", 0.4393, 0.2401, 0.8888], ["Si", 0.7131, 0.5688, 0.9446], ["O", 0.4991, 0.0029, 0.7434], ["Si", 0.4419, 0.7655, 0.6963], ["N", 0.1277, 0.9737, 0.9715], ["O", 0.8445, 0.4266, 0.755], ["O", 0.8877, 0.3547, 0.947], ["Si", 0.3931, 0.4117, 0.9374], ["Ta", 0.8322, 0.4361, 0.9166], ["Si", 0.5403, 0.857, 0.9475], ["O", 0.8209, 0.2114, 0.7828], ["O", 0.1214, 0.575, 0.6668], ["O", 0.4273, 0.7462, 0.7307], ["O", 0.1909, 0.4348, 0.6308], ["O", 0.4942, 0.9772, 0.9515], ["N", 0.3505, 0.5556, 0.8007], ["O", 0.591, 0.906, 0.6898], ["O", 0.4687, 0.0982, 0.691], ["Si", 0.4738, 0.3488, 0.6549], ["Si", 0.9765, 0.1184, 0.9304], ["O", 0.2869, 0.0062, 0.9275], ["O", 0.7711, 0.568, 0.9125], ["Si", 0.2841, 0.5987, 0.9387], ["O", 0.0891, 0.6534, 0.7418], ["O", 0.8548, 0.7063, 0.6381], ["O", 0.6726, 0.8915, 0.966], ["Si", 0.7087, 0.9453, 0.8975], ["O", 0.1424, 0.7966, 0.6383], ["Si", 0.7455, 0.8374, 0.8434], ["O", 0.8385, 0.0898, 0.6978], ["Si", 0.9871, 0.2597, 0.78], ["Si", 0.4748, 0.2841, 0.7695], ["Si", 0.7291, 0.9295, 0.707], ["O", 0.5053, 0.0264, 0.639], ["O", 0.4055, 0.7067, 0.9616], ["O", 0.5654, 0.8362, 0.9145], ["O", 0.5825, 0.2895, 0.6471], ["O", 0.5556, 0.5388, 0.9438], ["O", 0.653, 0.8077, 0.6352], ["Si", 0.9415, 0.444, 0.8372], ["Si", 0.3976, 0.3294, 0.7219], ["O", 0.0474, 0.9768, 0.6345], ["Ta", 0.4764, 0.2382, 0.8326], ["O", 0.2223, 0.8134, 0.878], ["O", 0.845, 0.4277, 0.8104], ["O", 0.8148, 0.0515, 0.9211], ["O", 0.2492, 0.917, 0.721], ["Si", 0.9553, 0.8822, 0.7053], ["O", 0.6693, 0.0361, 0.8767], ["N", 0.7924, 0.8765, 0.8791], ["O", 0.0563, 0.2819, 0.9175], ["O", 0.1081, 0.5075, 0.8324], ["O", 0.2488, 0.3216, 0.7148], ["O", 0.0097, 0.1861, 0.7526], ["O", 0.3769, 0.3017, 0.9131], ["O", 0.0246, 0.8279, 0.6816], ["O", 0.7258, 0.2078, 0.6729], ["Si", 0.0685, 0.4259, 0.651], ["O", 0.7944, 0.7231, 0.8366], ["O", 0.1789, 0.8873, 0.7728], ["O", 0.2345, 0.711, 0.7974], ["N", 0.3295, 0.1109, 0.8656], ["O", 0.9805, 0.8173, 0.7343], ["O", 0.5249, 0.8347, 0.7838], ["O", 0.0293, 0.3969, 0.7228], ["Si", 0.4454, 0.0905, 0.9387], ["O", 0.4709, 0.647, 0.6821], ["Si", 0.9463, 0.1528, 0.8377], ["Si", 0.9345, 0.7158, 0.8431], ["Si", 0.0119, 0.8301, 0.6479], ["O", 0.4724, 0.1794, 0.9675], ["O", 0.0379, 0.0507, 0.7075], ["Si", 0.513, 0.7071, 0.8034], ["Ta", 0.0548, 0.2369, 0.7126], ["O", 0.3404, 0.7355, 0.6318], ["O", 0.8263, 0.9924, 0.8282], ["O", 0.0407, 0.221, 0.8095], ["O", 0.333, 0.506, 0.9222], ["O", 0.937, 0.4097, 0.6319], ["N", 0.0166, 0.2905, 0.6734], ["O", 0.9202, 0.5667, 0.8553], ["Si", 0.2331, 0.7267, 0.6551], ["Si", 0.1746, 0.8147, 0.8024], ["N", 0.3313, 0.3509, 0.9706], ["Si", 0.1225, 0.9458, 0.9363], ["Si", 0.1395, 0.7214, 0.9056], ["O", 0.0238, 0.1204, 0.8643], ["N", 0.8865, 0.2672, 0.8484], ["O", 0.015, 0.7336, 0.8133]]}, "structure_after_r2scan": {"lattice_angstrom": [[9.567, 5.524, 0.0], [-9.567, 5.524, 0.0], [0.0, 0.0, 46.926]], "sites_fractional": [["Ga", 0.989, 0.4843, 0.5961], ["Ga", 0.1659, 0.8263, 0.5958], ["Ga", 0.0021, 0.9972, 0.5977], ["Ga", 0.1694, 0.3397, 0.5975], ["Ga", 0.3302, 0.6628, 0.5968], ["Ga", 0.3279, 0.1711, 0.6011], ["Ga", 0.5056, 0.5025, 0.5997], ["Ga", 0.6648, 0.8331, 0.5962], ["Ga", 0.4977, 0.9974, 0.6005], ["Ga", 0.6618, 0.3283, 0.5974], ["Ga", 0.8315, 0.6671, 0.5974], ["Ga", 0.8348, 0.1615, 0.5992], ["N", 0.158, 0.656, 0.5835], ["N", 0.3307, 0.0015, 0.5865], ["N", 0.1651, 0.1689, 0.585], ["N", 0.3421, 0.503, 0.5839], ["N", 0.4993, 0.8358, 0.5839], ["N", 0.4985, 0.3314, 0.5851], ["N", 0.6671, 0.6666, 0.5838], ["N", 0.8348, 0.9952, 0.5841], ["N", 0.6669, 0.1649, 0.5859], ["N", 0.8261, 0.4969, 0.5849], ["N", 0.001, 0.829, 0.5832], ["N", 0.9967, 0.3231, 0.5822], ["Ga", 0.1654, 0.665, 0.5422], ["Ga", 0.3337, 0.0014, 0.5437], ["Ga", 0.1666, 0.1673, 0.5432], ["Ga", 0.3351, 0.5006, 0.5427], ["Ga", 0.5002, 0.8344, 0.5427], ["Ga", 0.4994, 0.3333, 0.5432], ["Ga", 0.6662, 0.6663, 0.5426], ["Ga", 0.834, 0.9997, 0.5428], ["Ga", 0.6671, 0.1662, 0.5434], ["Ga", 0.8321, 0.4998, 0.5427], ["Ga", 0.9999, 0.8329, 0.5422], ["Ga", 0.9995, 0.3311, 0.5419], ["N", 0.0, 0.5, 0.5289], ["N", 0.1667, 0.8333, 0.5289], ["N", 0.0, 0.0, 0.5289], ["N", 0.1667, 0.3333, 0.5289], ["N", 0.3333, 0.6667, 0.5289], ["N", 0.3333, 0.1667, 0.5289], ["N", 0.5, 0.5, 0.5289], ["N", 0.6667, 0.8333, 0.5289], ["N", 0.5, 0.0, 0.5289], ["N", 0.6667, 0.3333, 0.5289], ["N", 0.8333, 0.6667, 0.5289], ["N", 0.8333, 0.1667, 0.5289], ["Ga", 0.0, 0.5, 0.4872], ["Ga", 0.1667, 0.8333, 0.4872], ["Ga", 0.0, 0.0, 0.4872], ["Ga", 0.1667, 0.3333, 0.4872], ["Ga", 0.3333, 0.6667, 0.4872], ["Ga", 0.3333, 0.1667, 0.4872], ["Ga", 0.5, 0.5, 0.4872], ["Ga", 0.6667, 0.8333, 0.4872], ["Ga", 0.5, 0.0, 0.4872], ["Ga", 0.6667, 0.3333, 0.4872], ["Ga", 0.8333, 0.6667, 0.4872], ["Ga", 0.8333, 0.1667, 0.4872], ["N", 0.1667, 0.6667, 0.4736], ["N", 0.3333, 1.0, 0.4736], ["N", 0.1667, 0.1667, 0.4736], ["N", 0.3333, 0.5, 0.4736], ["N", 0.5, 0.8333, 0.4736], ["N", 0.5, 0.3333, 0.4736], ["N", 0.6667, 0.6667, 0.4736], ["N", 0.8333, 1.0, 0.4736], ["N", 0.6667, 0.1667, 0.4736], ["N", 0.8333, 0.5, 0.4736], ["N", 0.0, 0.8333, 0.4736], ["N", 1.0, 0.3333, 0.4736], ["Ga", 0.1667, 0.6667, 0.4319], ["Ga", 0.3333, 1.0, 0.4319], ["Ga", 0.1667, 0.1667, 0.4319], ["Ga", 0.3333, 0.5, 0.4319], ["Ga", 0.5, 0.8333, 0.4319], ["Ga", 0.5, 0.3333, 0.4319], ["Ga", 0.6667, 0.6667, 0.4319], ["Ga", 0.8333, 1.0, 0.4319], ["Ga", 0.6667, 0.1667, 0.4319], ["Ga", 0.8333, 0.5, 0.4319], ["Ga", 0.0, 0.8333, 0.4319], ["Ga", 1.0, 0.3333, 0.4319], ["N", 0.0, 0.5, 0.4182], ["N", 0.1667, 0.8333, 0.4182], ["N", 0.0, 0.0, 0.4182], ["N", 0.1667, 0.3333, 0.4182], ["N", 0.3333, 0.6667, 0.4182], ["N", 0.3333, 0.1667, 0.4182], ["N", 0.5, 0.5, 0.4182], ["N", 0.6667, 0.8333, 0.4182], ["N", 0.5, 0.0, 0.4182], ["N", 0.6667, 0.3333, 0.4182], ["N", 0.8333, 0.6667, 0.4182], ["N", 0.8333, 0.1667, 0.4182], ["Ga", 0.0, 0.5, 0.3765], ["Ga", 0.1667, 0.8333, 0.3765], ["Ga", 0.0, 0.0, 0.3765], ["Ga", 0.1667, 0.3333, 0.3765], ["Ga", 0.3333, 0.6667, 0.3765], ["Ga", 0.3333, 0.1667, 0.3765], ["Ga", 0.5, 0.5, 0.3765], ["Ga", 0.6667, 0.8333, 0.3765], ["Ga", 0.5, 0.0, 0.3765], ["Ga", 0.6667, 0.3333, 0.3765], ["Ga", 0.8333, 0.6667, 0.3765], ["Ga", 0.8333, 0.1667, 0.3765], ["N", 0.1667, 0.6667, 0.3629], ["N", 0.3333, 1.0, 0.3629], ["N", 0.1667, 0.1667, 0.3629], ["N", 0.3333, 0.5, 0.3629], ["N", 0.5, 0.8333, 0.3629], ["N", 0.5, 0.3333, 0.3629], ["N", 0.6667, 0.6667, 0.3629], ["N", 0.8333, 1.0, 0.3629], ["N", 0.6667, 0.1667, 0.3629], ["N", 0.8333, 0.5, 0.3629], ["N", 0.0, 0.8333, 0.3629], ["N", 1.0, 0.3333, 0.3629], ["H", 0.3333, 1.0, 0.3412], ["H", 0.1667, 0.1667, 0.3412], ["H", 0.3333, 0.5, 0.3412], ["H", 0.5, 0.8333, 0.3412], ["H", 0.6667, 0.6667, 0.3412], ["H", 0.6667, 0.1667, 0.3412], ["H", 0.8333, 0.5, 0.3412], ["H", 0.0, 0.8333, 0.3412], ["H", 1.0, 0.3333, 0.3412], ["Ga", 0.0029, 0.5034, 0.0053], ["Ga", 0.1576, 0.8554, 0.9992], ["Ga", 0.0105, 0.9977, 0.9996], ["Ga", 0.1781, 0.3296, 0.9979], ["Ga", 0.3374, 0.6764, 0.0039], ["Ga", 0.3331, 0.1787, 0.9943], ["Ga", 0.4772, 0.4844, 0.9993], ["Ga", 0.6676, 0.8351, 0.0025], ["Ga", 0.4994, 0.0108, 0.0004], ["Ga", 0.6649, 0.3365, 0.9953], ["Ga", 0.8269, 0.6694, 0.0017], ["Ga", 0.8513, 0.1616, 0.9977], ["N", 0.1673, 0.6799, 0.0107], ["N", 0.3337, 0.0056, 0.0134], ["N", 0.1685, 0.1663, 0.0148], ["N", 0.3279, 0.5081, 0.0153], ["N", 0.5017, 0.8442, 0.0146], ["N", 0.5059, 0.3359, 0.0133], ["N", 0.6516, 0.6589, 0.013], ["N", 0.8402, 0.9966, 0.0141], ["N", 0.6788, 0.1723, 0.0087], ["N", 0.8324, 0.4999, 0.0124], ["N", 0.9884, 0.8252, 0.0172], ["N", 0.0078, 0.3379, 0.0129], ["Ga", 0.1674, 0.6705, 0.0553], ["Ga", 0.3332, 0.0018, 0.0546], ["Ga", 0.1677, 0.1664, 0.0552], ["Ga", 0.3327, 0.4996, 0.056], ["Ga", 0.5009, 0.8358, 0.0561], ["Ga", 0.5001, 0.3326, 0.0544], ["Ga", 0.6635, 0.6645, 0.0549], ["Ga", 0.8359, 1.0, 0.0553], ["Ga", 0.6692, 0.1686, 0.0537], ["Ga", 0.831, 0.4996, 0.0551], ["Ga", 0.9987, 0.8329, 0.0568], ["Ga", 0.0019, 0.3322, 0.055], ["N", 0.0, 0.5, 0.069], ["N", 0.1667, 0.8333, 0.069], ["N", 0.0, 0.0, 0.069], ["N", 0.1667, 0.3333, 0.069], ["N", 0.3333, 0.6667, 0.069], ["N", 0.3333, 0.1667, 0.069], ["N", 0.5, 0.5, 0.069], ["N", 0.6667, 0.8333, 0.069], ["N", 0.5, 0.0, 0.069], ["N", 0.6667, 0.3333, 0.069], ["N", 0.8333, 0.6667, 0.069], ["N", 0.8333, 0.1667, 0.069], ["Ga", 0.0, 0.5, 0.1107], ["Ga", 0.1667, 0.8333, 0.1107], ["Ga", 0.0, 0.0, 0.1107], ["Ga", 0.1667, 0.3333, 0.1107], ["Ga", 0.3333, 0.6667, 0.1107], ["Ga", 0.3333, 0.1667, 0.1107], ["Ga", 0.5, 0.5, 0.1107], ["Ga", 0.6667, 0.8333, 0.1107], ["Ga", 0.5, 0.0, 0.1107], ["Ga", 0.6667, 0.3333, 0.1107], ["Ga", 0.8333, 0.6667, 0.1107], ["Ga", 0.8333, 0.1667, 0.1107], ["N", 0.1667, 0.6667, 0.1243], ["N", 0.3333, 1.0, 0.1243], ["N", 0.1667, 0.1667, 0.1243], ["N", 0.3333, 0.5, 0.1243], ["N", 0.5, 0.8333, 0.1243], ["N", 0.5, 0.3333, 0.1243], ["N", 0.6667, 0.6667, 0.1243], ["N", 0.8333, 1.0, 0.1243], ["N", 0.6667, 0.1667, 0.1243], ["N", 0.8333, 0.5, 0.1243], ["N", 0.0, 0.8333, 0.1243], ["N", 1.0, 0.3333, 0.1243], ["Ga", 0.1667, 0.6667, 0.166], ["Ga", 0.3333, 1.0, 0.166], ["Ga", 0.1667, 0.1667, 0.166], ["Ga", 0.3333, 0.5, 0.166], ["Ga", 0.5, 0.8333, 0.166], ["Ga", 0.5, 0.3333, 0.166], ["Ga", 0.6667, 0.6667, 0.166], ["Ga", 0.8333, 1.0, 0.166], ["Ga", 0.6667, 0.1667, 0.166], ["Ga", 0.8333, 0.5, 0.166], ["Ga", 0.0, 0.8333, 0.166], ["Ga", 1.0, 0.3333, 0.166], ["N", 0.0, 0.5, 0.1797], ["N", 0.1667, 0.8333, 0.1797], ["N", 0.0, 0.0, 0.1797], ["N", 0.1667, 0.3333, 0.1797], ["N", 0.3333, 0.6667, 0.1797], ["N", 0.3333, 0.1667, 0.1797], ["N", 0.5, 0.5, 0.1797], ["N", 0.6667, 0.8333, 0.1797], ["N", 0.5, 0.0, 0.1797], ["N", 0.6667, 0.3333, 0.1797], ["N", 0.8333, 0.6667, 0.1797], ["N", 0.8333, 0.1667, 0.1797], ["Ga", 0.0, 0.5, 0.2214], ["Ga", 0.1667, 0.8333, 0.2214], ["Ga", 0.0, 0.0, 0.2214], ["Ga", 0.1667, 0.3333, 0.2214], ["Ga", 0.3333, 0.6667, 0.2214], ["Ga", 0.3333, 0.1667, 0.2214], ["Ga", 0.5, 0.5, 0.2214], ["Ga", 0.6667, 0.8333, 0.2214], ["Ga", 0.5, 0.0, 0.2214], ["Ga", 0.6667, 0.3333, 0.2214], ["Ga", 0.8333, 0.6667, 0.2214], ["Ga", 0.8333, 0.1667, 0.2214], ["N", 0.1667, 0.6667, 0.235], ["N", 0.3333, 1.0, 0.235], ["N", 0.1667, 0.1667, 0.235], ["N", 0.3333, 0.5, 0.235], ["N", 0.5, 0.8333, 0.235], ["N", 0.5, 0.3333, 0.235], ["N", 0.6667, 0.6667, 0.235], ["N", 0.8333, 1.0, 0.235], ["N", 0.6667, 0.1667, 0.235], ["N", 0.8333, 0.5, 0.235], ["N", 0.0, 0.8333, 0.235], ["N", 1.0, 0.3333, 0.235], ["H", 0.3333, 1.0, 0.2568], ["H", 0.1667, 0.1667, 0.2568], ["H", 0.3333, 0.5, 0.2568], ["H", 0.5, 0.8333, 0.2568], ["H", 0.6667, 0.6667, 0.2568], ["H", 0.6667, 0.1667, 0.2568], ["H", 0.8333, 0.5, 0.2568], ["H", 0.0, 0.8333, 0.2568], ["H", 1.0, 0.3333, 0.2568], ["N", 0.0218, 0.8619, 0.8623], ["O", 0.5874, 0.1558, 0.84], ["O", 0.8131, 0.6902, 0.9631], ["Si", 0.9975, 0.4757, 0.7471], ["Si", 0.0145, 0.3295, 0.9463], ["Si", 0.752, 0.3175, 0.7821], ["Si", 0.7063, 0.1755, 0.8615], ["O", 0.0496, 0.7733, 0.9238], ["O", 0.5737, 0.6152, 0.7911], ["O", 0.3121, 0.7897, 0.6834], ["Si", 0.5196, 0.8721, 0.7508], ["Si", 0.9615, 0.9583, 0.8799], ["O", 0.6779, 0.9165, 0.7403], ["Si", 0.2037, 0.9302, 0.859], ["N", 0.7657, 0.8033, 0.6953], ["O", 0.8108, 0.0936, 0.6359], ["O", 0.5661, 0.7611, 0.8345], ["Si", 0.5556, 0.1394, 0.663], ["Si", 0.4236, 0.4653, 0.7858], ["N", 0.5211, 0.3468, 0.8622], ["N", 0.065, 0.4307, 0.7762], ["O", 0.005, 0.5425, 0.9035], ["N", 0.5812, 0.2582, 0.7866], ["N", 0.9727, 0.1783, 0.9646], ["N", 0.3881, 0.3069, 0.801], ["Si", 0.3917, 0.0417, 0.7229], ["O", 0.7045, 0.4164, 0.9556], ["O", 0.5098, 0.1726, 0.9104], ["O", 0.1384, 0.4842, 0.9577], ["N", 0.4483, 0.418, 0.752], ["O", 0.3267, 0.2366, 0.6377], ["O", 0.7436, 0.2923, 0.8878], ["Si", 0.1082, 0.8037, 0.7413], ["N", 0.5439, 0.5095, 0.6405], ["Si", 0.1779, 0.5388, 0.8013], ["Si", 0.8343, 0.1634, 0.6667], ["N", 0.0228, 0.0034, 0.9159], ["O", 0.2487, 0.7003, 0.9211], ["O", 0.2494, 0.9243, 0.8258], ["Ta", 0.619, 0.6794, 0.6631], ["N", 0.3916, 0.1828, 0.7375], ["O", 0.4618, 0.3617, 0.6899], ["Si", 0.4254, 0.2303, 0.8884], ["Si", 0.7059, 0.56, 0.9446], ["O", 0.4835, 0.9942, 0.743], ["Si", 0.4253, 0.7546, 0.6963], ["N", 0.1147, 0.9627, 0.9707], ["O", 0.8314, 0.4171, 0.7541], ["O", 0.8792, 0.3486, 0.9459], ["Si", 0.3866, 0.4077, 0.9373], ["Ta", 0.8199, 0.4247, 0.9153], ["Si", 0.5317, 0.8507, 0.9473], ["O", 0.8059, 0.2017, 0.7821], ["O", 0.1115, 0.5673, 0.6665], ["O", 0.4127, 0.7378, 0.7307], ["O", 0.1823, 0.4274, 0.6312], ["O", 0.4882, 0.9729, 0.9526], ["N", 0.3357, 0.5471, 0.8005], ["O", 0.5773, 0.8902, 0.6889], ["O", 0.4539, 0.0887, 0.6906], ["Si", 0.4657, 0.3448, 0.6551], ["Si", 0.9642, 0.1096, 0.9295], ["O", 0.2741, 0.9911, 0.9274], ["O", 0.7582, 0.5561, 0.9122], ["Si", 0.2741, 0.5923, 0.9383], ["O", 0.0777, 0.6436, 0.741], ["O", 0.8496, 0.6987, 0.637], ["O", 0.664, 0.8798, 0.9652], ["Si", 0.6952, 0.9367, 0.8966], ["O", 0.1346, 0.7911, 0.6382], ["Si", 0.7295, 0.8255, 0.8429], ["O", 0.8239, 0.0781, 0.6974], ["Si", 0.9718, 0.2495, 0.7796], ["Si", 0.4598, 0.2768, 0.7691], ["Si", 0.7148, 0.9183, 0.707], ["O", 0.4971, 0.0227, 0.6387], ["O", 0.3941, 0.7021, 0.9613], ["O", 0.5523, 0.8298, 0.9142], ["O", 0.5735, 0.2846, 0.6475], ["O", 0.5494, 0.5338, 0.9444], ["O", 0.6409, 0.7989, 0.6355], ["Si", 0.9259, 0.4322, 0.8365], ["Si", 0.3839, 0.322, 0.7215], ["O", 0.038, 0.9706, 0.6348], ["Ta", 0.4613, 0.2287, 0.8317], ["O", 0.2071, 0.8009, 0.8766], ["O", 0.8317, 0.4187, 0.8095], ["O", 0.803, 0.0456, 0.9198], ["O", 0.2338, 0.909, 0.7206], ["Si", 0.94, 0.8685, 0.7053], ["O", 0.6526, 0.0244, 0.8758], ["N", 0.7767, 0.8648, 0.8787], ["O", 0.0485, 0.2742, 0.9169], ["O", 0.0926, 0.4968, 0.832], ["O", 0.2333, 0.3081, 0.7136], ["O", 0.9945, 0.1748, 0.7523], ["O", 0.3697, 0.296, 0.9134], ["O", 0.0109, 0.8171, 0.6814], ["O", 0.7137, 0.2, 0.6735], ["Si", 0.0586, 0.4174, 0.6511], ["O", 0.7781, 0.7111, 0.836], ["O", 0.1639, 0.877, 0.7723], ["O", 0.2194, 0.7015, 0.7972], ["N", 0.3137, 0.1, 0.8661], ["O", 0.964, 0.8027, 0.7342], ["O", 0.5094, 0.8272, 0.7837], ["O", 0.0153, 0.3857, 0.7222], ["Si", 0.4322, 0.0811, 0.9384], ["O", 0.4466, 0.6316, 0.6818], ["Si", 0.9307, 0.1408, 0.8369], ["Si", 0.9181, 0.7036, 0.8426], ["Si", 0.0025, 0.8229, 0.6478], ["O", 0.4578, 0.1711, 0.9667], ["O", 0.0217, 0.0369, 0.7073], ["Si", 0.4975, 0.6991, 0.8032], ["Ta", 0.0394, 0.2239, 0.7124], ["O", 0.3317, 0.7285, 0.632], ["O", 0.8112, 0.9801, 0.8276], ["O", 0.0254, 0.2091, 0.8088], ["O", 0.3273, 0.5026, 0.9221], ["O", 0.9291, 0.4031, 0.6314], ["N", 0.0031, 0.2796, 0.6729], ["O", 0.9017, 0.5536, 0.8547], ["Si", 0.2227, 0.7193, 0.655], ["Si", 0.1596, 0.8053, 0.802], ["N", 0.3256, 0.3491, 0.9707], ["Si", 0.1089, 0.9341, 0.9355], ["Si", 0.1257, 0.7103, 0.9043], ["O", 0.0078, 0.1088, 0.8638], ["N", 0.8702, 0.2545, 0.8473], ["O", 0.0006, 0.7234, 0.8131]]}, "definitions": "The barrier for holes is the channel's valence edge less the insulator's, and that for electrons is the insulator's conduction edge less the channel's. By our own rule, the glass's valence edge passes over one filled level for every 20 anions, which in oxides usually puts it 0.2 to 0.7 eV under the highest, and with nitrogen can put it further. Its conduction edge passes over up to as many empty levels that are spread over fewer than ten atoms.", "run_times": ["r²SCAN and HSE06 on the channel's crystal (4 atoms): 11 s on 16 vCPUs (Intel Xeon).", "melt, quench and vibrations of the glass with PET-MAD, 6 runs (115 atoms): 1,166 to 3,035 s each on 4 vCPUs (AMD EPYC, Intel Xeon).", "r²SCAN relaxation of the glass in the DFT code, 6 runs (115 atoms): 168 to 322 s each on 16 vCPUs (Intel Xeon).", "levels of the glass in the DFT code, once with HSE06 and twice with dielectric-dependent PBE0, 6 runs (115 atoms): 246 to 887 s each on 16 vCPUs (Intel Xeon).", "melt and quench of the insulator on the channel with PET-MAD, 10 runs (299 atoms): 1,295 to 3,279 s each on 16 vCPUs (AMD EPYC).", "r²SCAN relaxation of the stack in the DFT code, 10 runs (389 atoms): 381 to 1,177 s each on 16 vCPUs (Intel Xeon)."]}